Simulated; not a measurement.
{"formula": "Sc2PtZn", "space_group": "Fm-3m", "property": "surface energy and work function", "of": {"face": "(1 1 0)", "termination": "Sc2PtZn, with Sc2PtZn at 2.33 Å beneath it as cut"}, "method": {"name": "r²SCAN on a slab", "program": "dft", "known_error": "In our r²SCAN tests, work functions were 0.2 eV too low on average and up to 0.7 (37 faces of 16 crystals), and five elements' mean surface energies within 21% of measurement; compounds' are untested."}, "notes": ["The surface stress is rough: in our test on one face of a metal, it went from 0.8 to 1.9 N/m with the mesh and the thickness.", "The cut breaks 13.0 Pt–Zn (3.30 Å), 13.0 Sc–Pt (2.86 Å), 13.0 Sc–Sc (3.30 Å) and 13.0 Sc–Zn (2.86 Å) bonds per nm², for the two new faces together.", "The slab is bare and stoichiometric. A learned potential (PET-OMat) chose its cut and starting positions, from which r²SCAN relaxed it. A reconstruction may have been missed, and no other thickness was tried.", "The values leave out spin–orbit coupling."], "structure": {"cell": {"a": 6.596}, "sites": [["Sc", "8c", 0.25, 0.25, 0.25], ["Pt", "4a", 0, 0, 0], ["Zn", "4b", 0.5, 0.5, 0.5]], "relaxed_in": "r²SCAN", "starting_structure": "a calculated one from the Open Quantum Materials Database", "slab": {"atoms": 28, "thickness_A": 16.3, "surface_cell": {"a": 4.66, "b": 6.6, "gamma": 90.0}}}, "values": {"surface_energy_J_per_m2": 1.32, "work_function_eV": 3.74, "tensile_surface_stress_averaged_over_directions_N_per_m": 1.8, "outer_atoms_move_out_from_slab_middle_A": {"Sc": 0.07, "Pt": -0.34, "Zn": 0.0}}, "ground_state": {"method": "r²SCAN", "program": "dft", "energy_above_hull_meV_per_atom": 0, "magnetic_order": "none"}, "run_times": {"this_property": ["The learned potential PET-OMat, first guess at the structure, which DFT may not use (4 atoms): 8 s on 4 vCPUs (AMD EPYC).", "The learned potential PET-OMat, screening and relaxations of candidate slabs, 3 runs (at most 112 atoms): from 29 s (1 face) to 1.8 min (8 faces) on 16 vCPUs (AMD EPYC), summing to 2.9 min.", "r²SCAN relaxation in a fixed cell, 4 runs (cell with vacuum): from 16 s (16 atoms, 64 k-points, 4 steps) to 46 s (32 atoms, 40 k-points, 5 steps) on 16 vCPUs, summing to 1.9 min.", "r²SCAN single point, 5 runs: from 17 s (16 atoms, 144 k-points, cell with vacuum) to 41 s (32 atoms, 84 k-points, cell with vacuum) on 16 vCPUs (AMD EPYC), summing to 2.4 min.", "r²SCAN single point, 3 runs (4 atoms): from 25 s (2,592 k-points) to 59 s (3,024 k-points) on 4 vCPUs, summing to 2.0 min.", "Together these used 2.1 vCPU-hours.", "These runs were for 4 cuts of its faces together."]}}